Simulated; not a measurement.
{"fragment": "Co(CH3N(CH2)CH2CH2N(CH3)CH3)", "formula": "CoC6H15N2", "face": "CoAl(110)", "about": "Part of a network of reactions for the thermal atomic layer deposition of CoAl on itself. The slab was cut from the crystal at rev-vdW-DF2's lattice (a = 2.839 Å), and is 6.2 Å thick, with its lowest 50% of atoms held and Al and Co outermost. It's the face that NiAl and RhAl have lowest in rev-vdW-DF2, and its surface energy is 5% above that of CoAl's own lowest, (210), at the middle of the film's range of chemical potentials. In rev-vdW-DF2's tests of this slab with Cl, CO and an adatom, a finer k-mesh than the energies' moved an energy of adsorption by up to 0.02 eV (0.8%), a wider cell (where the site was the same) by 0.006 eV (0.3%), and more held layers by 0.04 eV (1.9%), where the percentages are of those energies' mean size. The clean slab has no moment in rev-vdW-DF2, but r²SCAN+rVV10 has a magnetic state that is 41 meV an atom lower, which isn't used.", "method": "Plane-wave PAW DFT. rev-vdW-DF2 made the structures and vibrations, from starts that learned potentials proposed, and r²SCAN+rVV10, optB88-vdW and RPBE are single points on those structures. optB88-vdW is close kin to rev-vdW-DF2, so their agreement shows little, and RPBE has no dispersion, so it binds large fragments too weakly. A star marks what is adsorbed. Each fragment is alone in its cell on a clean face, where a film that grows is crowded and rough. Energies are electronic, with no zero-point energy unless they say so. The slab is Al32Co32, with its lowest 32 atoms held, in a cell of 0.91 nm² by 25 Å, with a dipole correction. Its k-mesh is 2×2 shifted for structures and 3×3 shifted for energies, which are extrapolated from a Gaussian smearing of 0.2 eV. Each energy had a search for lower electronic states. rev-vdW-DF2's also tested for a magnet, and the other methods have spin only where it found one. Free molecules and solids were relaxed in rev-vdW-DF2 too, in cells and meshes of their own, and each method has one cutoff for them and the slab. Atoms count as bonded within 1.22 times the sum of their covalent radii plus 0.1 Å, and hollows of different stacking aren't told apart. Wavenumbers are with the slab held still, so by the reduced mass the stretch of a bond to one of its atoms is too low, by up to about half where that atom is much the lighter.", "search": "The learned potential PET-MAD relaxed 112 starts, which were made by docking it at random sites. It then tried 96 changes to the lowest. Another learned potential relaxed 144 more starts. DFT relaxed 5 of the proposed structures.", "known_errors": ["Against 9 binding energies of H, O and small molecules on Ru, Rh and Ir, derived from measurements, the mean absolute error was 0.33 eV (29% of the mean size) in rev-vdW-DF2, 0.49 (43%) in r²SCAN+rVV10, 0.33 (29%) in optB88-vdW and 0.29 (25%) in RPBE. In rev-vdW-DF2, all of them were too strong. RPBE's error is mostly that of NH₃ and two alkanes, which it binds too weakly or not at all. In rev-vdW-DF2, 7 differences between them of over 0.2 eV (0.61 on average) were 25% off, and 100% had the right sign. So rev-vdW-DF2 missed our pass mark (0.2 eV and 25%, with differences under 50% off and 85% right in sign). Trends between faces are barely tested. No measured case had a halogen, a precursor or a large ligand, or was on Mo or a compound.", "In all 26 whole reactions that were checked against tabulated enthalpies (of metal halides, carbonyls and RuO₄), all four methods put the way from the gaseous precursor to the film too far uphill, by a mean 1.6 to 1.9 eV a molecule (47% to 57% of the mean size). Their spread doesn't show this error, and how it's shared among the steps is unknown.", "A random 75 early fragments were searched again, about three times as hard and from another seed. In rev-vdW-DF2 that found a state over 0.1 eV lower (3% of a mean formation energy) in 6 of them, by at most 0.8 eV. The larger ones among them had had about 50 to 65 starts on PET-MAD, where later ones have 112."], "first_starts_that_became_something_else_on_PET-MAD": {"CoH(CH3N(CH)CH2CH2N(CH3)CH3)*": 4, "Co(CH3N(CH)CH2CH2N(CH3)CH3)* + H*": 2, "Co(CH3N(C)CH2CH2N(CH3)CH3)* + 2 H*": 2, "CoH(CH3N(C)CH2CH2N(CH3)CH3)* + H*": 1}, "formation_energy_eV": {"reaction": "Co(solid) + 6 CH4(g) + 2 NH3(g) → Co(CH3N(CH2)CH2CH2N(CH3)CH3)* + 7.5 H2(g)", "rev-vdW-DF2": 5.22, "optB88-vdW": 5.14, "RPBE": 7.94, "range": "2.80 eV, 46% of their mean size (0.08 eV without RPBE)", "signs": "agree"}, "in_rev-vdW-DF2": {"bonded": "Co to 2 Al and 2 Co; C to 1 Al and 2 Co; H to 1 Co", "bonds_to_the_slab_Å": {"Co1–Co(s)": [2.28, 2.31], "Co1–Al(s)": [2.4, 2.83], "C2–Co(s)": [2.09, 2.24], "C2–Al(s)": [2.44], "H3–Co(s)": [1.77]}, "own_bonds_Å": {"C2–H3": 1.17, "Co1–N5": 2.21, "C2–N5": 1.54, "N5–C6": 1.48, "N5–C10": 1.48, "C10–C13": 1.52, "Co1–N16": 2.13, "C13–N16": 1.49, "N16–C17": 1.48, "N16–C21": 1.48}, "bader_charge_e": -0.44, "bader_charges_e": {"Co1": 0.01, "C2": -0.18, "N5": -0.93, "C6": 0.28, "C10": 0.3, "C13": 0.3, "N16": -0.95, "C17": 0.3, "C21": 0.29}, "work_function_eV": {"clean": 5.0, "with_it": 2.82}, "d_band_centre_of_the_bonded_atoms_when_clean_eV": -0.72, "moment_of_the_cell_μB": 3.83, "largest_move_of_a_slab_atom_Å": 0.2, "wavenumbers_cm-1": "61 70 73 118 132 150 154 171 202 221 241 262 269 274 299 311 395 409 431 445 466 514 544 580 712 770 845 931 933 993 1003 1034 1049 1080 1085 1102 1155 1164 1176 1221 1239 1255 1266 1328 1355 1384 1390 1412 1413 1417 1421 1426 1430 1436 1444 1446 1456 2269 2864 2865 2868 2870 2880 2914 2946 2966 2989 2993 3000 3017 3028 3032", "poses_and_their_eV_above_it_on_the_structures_mesh": [["Co to 2 Al and 2 Co; C to 1 Co", -0.01], ["Co to 2 Al and 2 Co; C to 1 Al and 2 Co; H to 1 Co", 0.0], ["Co to 2 Al and 2 Co; C to 1 Co", 0.18], ["Co to 2 Al and 2 Co; C to 1 Co; H to 1 Co", 0.3], ["Co to 2 Al and 2 Co; C to 1 Al and 2 Co; H to 1 Co", 0.38]], "structure_Å": "Co1 0.00 0.00 1.59; C2 2.61 -1.99 1.61; H3 3.47 -1.21 1.66; H4 3.03 -2.81 2.22; N5 1.49 -1.37 2.47; C6 0.77 -2.48 3.12; H7 1.38 -2.93 3.93; H8 0.58 -3.26 2.37; H9 -0.20 -2.15 3.53; C10 2.07 -0.47 3.50; H11 2.63 0.32 2.96; H12 2.79 -1.02 4.14; C13 0.98 0.14 4.36; H14 1.42 0.82 5.11; H15 0.46 -0.65 4.92; N16 -0.03 0.86 3.54; C17 -1.38 0.76 4.12; H18 -1.40 1.18 5.14; H19 -1.69 -0.29 4.15; H20 -2.09 1.31 3.48; C21 0.35 2.29 3.44; H22 -0.39 2.82 2.82; H23 0.36 2.75 4.46; H24 1.33 2.40 2.97; Al(s) -1.95 1.35 0.06; Al(s) 1.29 -0.98 -0.18; Co(s) 0.51 1.37 -0.16; Co(s) -1.16 -0.99 -0.14; Co(s) 3.73 -1.05 -0.08; Co(s) 2.23 -3.18 -0.07"}, "notes_on_the_results": {"doubts": ["It has a moment, but r²SCAN+rVV10 would make the whole slab a magnet. So that method ran without spin, and its energy includes rev-vdW-DF2's change with spin, of -0.53 eV.", "The solid metal has r²SCAN+rVV10's own change with spin, which is larger than rev-vdW-DF2's. So no energy against it is given in that method where the surface takes rev-vdW-DF2's."]}, "run_times": ["a search for a fragment's poses with the learned potential PET-MAD (88 atoms): 568 s on 16 vCPUs (AMD EPYC).", "relaxations with a learned potential, and not DFT (88 atoms): 31 s on one shared H100.", "rev-vdW-DF2 relaxation of a slab, 6 runs (64 to 88 atoms): 17 to 616 s each on 16 vCPUs (AMD EPYC, Intel Xeon).", "rev-vdW-DF2 single point on a slab, with a search for lower electronic states, 5 runs (64 to 88 atoms): 11 to 1,634 s each on 16 vCPUs (AMD EPYC, Intel Xeon).", "r²SCAN+rVV10 single point on a slab, with a search for lower electronic states, 2 runs (64 to 88 atoms): 66 to 179 s each on 16 vCPUs (AMD EPYC).", "optB88-vdW single point on a slab, with a search for lower electronic states, 2 runs (64 to 88 atoms): 23 to 351 s each on 16 vCPUs (AMD EPYC).", "RPBE single point on a slab, with a search for lower electronic states, 2 runs (64 to 88 atoms): 18 to 326 s each on 16 vCPUs (AMD EPYC).", "rev-vdW-DF2 force constants of an adsorbate by finite differences in the DFT code, 4 runs (88 atoms): 572 to 1,691 s each on 16 vCPUs (AMD EPYC, Intel Xeon)."]}